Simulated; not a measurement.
{"formula": "Sr2CaBr6", "space_group": "P4_2/mnm", "property": "band gap", "method": {"name": "HSE06, without phonons or spin–orbit coupling, but for the values that name the coupling", "program": "dft"}, "values": {"band_gap_eV": 5.69, "gap_type": "direct", "valence_top_at": "Γ", "conduction_bottom_at": "Γ", "least_direct_gap_eV": 5.69, "band_gap_with_spin_orbit_eV": 5.67}, "structure": {"cell": {"a": 6.959, "c": 13.6}, "sites": [["Sr", "4e", 0, 0, 0.3334], ["Ca", "2a", 0, 0, 0], ["Br", "4f", 0.2943, 0.2943, 0], ["Br", "8j", 0.3064, 0.3064, 0.3404]], "relaxed_in": "r²SCAN+rVV10", "starting_structure": "a calculated one from the Alexandria database"}, "ground_state": {"method": "r²SCAN+rVV10", "program": "dft", "energy_above_hull_meV_per_atom": 46, "band_gap_eV": 5.08, "magnetic_order": "none"}, "notes_on_the_results": {"notes": ["The gap with spin–orbit coupling is HSE06's, less the 0.02 eV that the coupling takes from the gap in r²SCAN on this structure."], "on_the_method": {"known_error": "In our tests on ten ionic halides to which it gave 4 to 6 eV, HSE06 was 1.1 to 2.6 eV narrower than the measured band gap."}}, "run_times": {"this_property": ["HSE06 single point with band energies (18 atoms, 8 k-points, bands at 3 k-points): 18 s on 16 vCPUs (Intel Xeon).", "r²SCAN single point, 2 runs (18 atoms): 11 s (16 k-points) and 20 s (64 k-points) on 4 vCPUs (Intel Xeon).", "r²SCAN single point with band energies (18 atoms, 16 k-points, bands at 22 k-points): 18 s on 16 vCPUs (Intel Xeon).", "r²SCAN single point with band energies (18 atoms, 16 k-points, bands at 3 k-points): 22 s on 4 vCPUs (Intel Xeon).", "r²SCAN+SOC single point with band energies (18 atoms, 16 k-points, with a search for the band edges over many further k-points): 29 s on 16 vCPUs (Intel Xeon).", "Together these used 21 vCPU-minutes.", "Of these, the runs added for a study of the band edges with spin–orbit coupling (methods run: r²SCAN, r²SCAN+SOC) used 16 vCPU-minutes.", "A calculation may also rest on runs that weren't added for it."]}}